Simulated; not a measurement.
{"what": "the O 1s and W 4f XPS lines at a defect", "defect": "a vacancy of W", "place": "in the electrode's outer plane at interface 1", "stack": "monoclinic HfO₂(010) between W(110) electrodes with 5.6 more O per nm²", "series": ["XPS lines: The electrode's outermost W site at interface 1, in a stack of monoclinic HfO₂(010) between W(110) electrodes with 5.6 more O per nm², by what takes it"], "model": "The clean cell has 255 atoms and an area of 107 Å², with sides of 10.6 and 10.2 Å. It repeats the electrode and the oxide with no vacuum, so it's a shorted capacitor with two interfaces, whose outer planes of metal are 21.5 Å apart. The electrode is 5 atomic planes of bcc W(110). It's strained by +1.9% and −1.6% in the plane, to fit the oxide, which has r²SCAN's lattice. The oxide has 6 O atoms beyond its formula for each interface. From interface 1 to 2, its planes of 8 cations have 14, 16, 16, 16, 16, 16, 16 and 14 O atoms before, between and after them. The learned potential PET-MAD annealed its faces from 2200 K, with springs that kept the electrode whole and the layers from mixing. r²SCAN took the lowest of 3 such stacks, tried 28 local disturbances on it (none of the last round lowered it by over 0.06 eV), and relaxed its atoms and period. It is one model, and a real interface has many structures.", "method": "XPS binding energies by ΔSCF in VASP 6.6.1, with plane waves to 420 eV and PAW potentials, in the meta-GGA r²SCAN, the meta-GGA LAK and the GGA PBEsol, each self-consistent. A binding energy is the total energy with one core electron taken from one atom, less the ground state's, with the atoms held. The valence electrons relax about the hole. The hole is spherical and has no spin, and the other core electrons are frozen, so there are no multiplets, spin–orbit splittings, satellites or widths. The structures were relaxed beforehand in our DFT code's r²SCAN. The runs have the one k-point (¼, ¼, 0), 0.2 eV of Gaussian smearing and no spin. The electron goes to the Fermi level, so the cell stays neutral. The hole's periodic images are removed by this study's own model of a Gaussian charge between grounded plates, with the oxide's calculated optical permittivity. The metal's electrons screen the hole, partly on its own atom, whose gain is counted in the bands within about 1 eV of the Fermi level. Holes are made only in the metal and within about 5.5 Å of it, since in so small a cell a further one and its images can pull the oxide's conduction band down to the Fermi level. The defect has the lowest form that a search found near its site, from starts that were built by rule or proposed by learned potentials. It's named as it was built, and its bonds show what it became. Only a few of the added and near atoms have a hole. Most near ones were picked for a bond to an added atom or for the largest change of their potential in our DFT code, so they aren't typical. The Fermi level sets its charge. Its own images are removed by that model too, with the static permittivity and a charge that is fitted to the far atoms' levels. The PAW files are Hf_sv_GW, O and W_sv_GW. Where mixing didn't settle, a run went on by direct minimisation, and any error from FEXCP is that first try's.", "known_errors": "Against measurements, this study's HSE06 values (r²SCAN's at metals) were off on average by 0.32 eV (28.4%) in 55 shifts of atoms at interfaces or defects (with the right sign in 50 of the 51 of 0.3 eV or more), 0.33 eV (12.1%) in 16 shifts between layers (with the right sign in 16 of the 16 of 0.3 eV or more) and 0.42 eV (42% of a typical shift of 1 eV) in 38 lines counted from another element's or from a metal's Fermi level. Our marks are 25% with nine right signs in ten for each of the first two groups, and 0.5 eV for the third. By those, the first misses. Without GeO₂'s values, whose miss led us to change Ge's PAW file, the first group was 0.29 eV (26.6%) off, and the first misses. 49 more measured values have no calculated one. A measured peak's assignment to a bonding is itself often inferred, and some were measured on another shell, as Ga's and Ge's 3d. Of the shifts in the first two groups, O's 12 were 0.50 eV (32.1%) off; W's 3 were 0.08 eV (22%) off, too small. As a test of the frozen core, HSE06's shifts between gas molecules were set against all-electron ΔSCF in PySCF: O 1s was, on average over 15 shifts, 0.02 eV (1%) off; W 4f was, in one shift, 0.20 eV (5%) too large. The oxide's binding energies include this model's interface dipole, and are probably too high: against 18 measurements, such stacks' barriers for electrons in our DFT code's HSE06 were 0.8 eV off on average (25%) with oxidised interfaces and 1.3 eV (42%) with stoichiometric ones, mostly too low. In r²SCAN, in two stacks on Ru, a 4 × 4 mesh of k-points lowered the metal's line by 0.12 to 0.13 eV, which can be most of a metal atom's shift, and six of the oxide's by up to 0.06 eV (6% of a shift of 1 eV). In four stacks, twice the area moved eight of the oxide's lines by −0.07 to +0.12 eV. It raised most those whose hole draws part of an electron into the oxide, as happens where the barrier is low. ", "conventions": "A shift is positive where the binding energy is higher, and counts from a layer's mean line in the clean stack: O 1s from that of the monoclinic HfO₂(010) and W 4f from that of the electrode. A mean line is that of the layer's regular inner atoms, with their mean initial state and the mean screening of up to three of them. In the oxide they are those 3 to 5.5 Å from the metal, which screens them more than it would a thick film, and so unevenly that this zero is uncertain by a few tenths of an eV. A shift's initial-state part is that of the core's Kohn–Sham level in the ground state, and its final-state part is the rest, which comes from how the hole is screened. Each binding energy is calculated as a difference from the same line in a gas, and put on an absolute scale by the measured O 1s at 539.9 eV in H₂O (as given in Huang, J. Chem. Theory Comput., 20, 7990, 2024) and W 4f₇/₂ at 37.92 eV in W(CO)₆ (as given in Chen, Lawrence Berkeley Laboratory preprint LBL-11443, 1980). A shift uses no measured value. Bader charges are our DFT code's, in r²SCAN, without the hole. Atoms keep their numbers in the clean stack. A depth counts from the plane that divides two layers, which an interface's own atoms can lie on either side of. Added atoms follow the last. A change is an atom's binding energy with the defect, less its own in the clean stack. Places in Å count from the defect's centre, with z across the layers.", "mean_lines_of_the_clean_stack": [{"line": "W 4f", "layer": "electrode", "inner_atoms": 15, "of_which_a_hole_counts_in_the_mean": 1, "shift_eV": "the zero", "W 4f₇/₂ binding energy from the Fermi level, eV": {"r²SCAN": 31.09, "LAK": 31.16, "PBEsol": 31.14}, "standard_deviation_of_their_initial_state_shifts_in_PBEsol_eV": 0.03}, {"line": "O 1s", "layer": "monoclinic HfO₂(010)", "inner_atoms": 32, "of_which_a_hole_counts_in_the_mean": 3, "shift_eV": "the zero", "O 1s binding energy from the Fermi level, eV": {"r²SCAN": 531.06, "LAK": 531.03, "PBEsol": 531.15}, "standard_deviation_of_their_initial_state_shifts_in_PBEsol_eV": 0.31, "part of the line that is screening by the other layers, in the continuum model, eV": -0.27}], "the_same_atoms_in_the_clean_stack": [{"atom": "O78", "place": "1.9 Å into the monoclinic HfO₂(010) from the electrode's outer plane at interface 1", "bonds_angstrom": {"Hf90": 2.021, "W70": 2.049, "Hf84": 2.05}, "bond_angles_degrees": [101, 112, 143], "bader_charge": -1.31, "O 1s shift, eV": {"r²SCAN": -0.26, "LAK": -0.31, "PBEsol": -0.17}, "parts_of_PBEsol's_shift_eV": {"initial_state": 0.3, "final_state": -0.47}, "O 1s binding energy from the Fermi level, eV": {"r²SCAN": 530.8, "LAK": 530.71, "PBEsol": 530.98}, "its_gain_of_electrons_with_the_hole_in_r²SCAN": -0.03}, {"atom": "W71", "place": "in the electrode's outer plane at interface 1", "bonds_angstrom": {"O80": 2.32, "W58": 2.612, "W70": 2.643, "W54": 2.694, "W64": 2.733, "W75": 2.779, "W67": 2.802, "W57": 3.088, "W48": 3.124, "W66": 3.18}, "bader_charge": 0.2, "W 4f shift, eV": {"r²SCAN": -0.1, "LAK": -0.13, "PBEsol": -0.09}, "parts_of_PBEsol's_shift_eV": {"initial_state": 0.06, "final_state": -0.15}, "W 4f₇/₂ binding energy from the Fermi level, eV": {"r²SCAN": 30.99, "LAK": 31.03, "PBEsol": 31.05}}, {"atom": "O244", "place": "1.7 Å into the monoclinic HfO₂(010) from the electrode's outer plane at interface 1", "bonds_angstrom": {"Hf84": 2.064, "Hf89": 2.123, "W66": 2.127, "W67": 2.185}, "bader_charge": -1.31, "O 1s shift, eV": {"r²SCAN": -0.08, "LAK": -0.15, "PBEsol": 0.06}, "parts_of_PBEsol's_shift_eV": {"initial_state": 0.57, "final_state": -0.51}, "O 1s binding energy from the Fermi level, eV": {"r²SCAN": 530.98, "LAK": 530.88, "PBEsol": 531.21}, "its_gain_of_electrons_with_the_hole_in_r²SCAN": -0.01}], "with_the_defect": [{"place": "in the electrode's outer plane at interface 1", "new_bonds_angstrom": {"W65–O246": 2.63, "W71–O244": 2.18}, "broken_bonds_angstrom": {"W68–O80": 2.97, "Hf89–O244": 3.09}, "atoms_with_a_hole": [{"atom": "O78", "which": "2.0 Å from the defect's centre", "place": "1.8 Å into the monoclinic HfO₂(010) from the electrode's outer plane at interface 1", "bonds_angstrom": {"Hf84": 1.992, "Hf90": 1.993}, "bond_angles_degrees": [109], "bader_charge": -1.29, "O 1s shift, eV": {"r²SCAN": -0.84, "LAK": -0.79, "PBEsol": -0.85}, "parts_of_PBEsol's_shift_eV": {"initial_state": -0.5, "final_state": -0.35}, "O 1s binding energy from the Fermi level, eV": {"r²SCAN": 530.21, "LAK": 530.23, "PBEsol": 530.31}, "its_gain_of_electrons_with_the_hole_in_r²SCAN": 0.0, "change_eV": {"r²SCAN": -0.59, "LAK": -0.48, "PBEsol": -0.67}, "parts_of_PBEsol's_change_eV": {"initial_state": -0.8, "final_state": 0.13}}, {"atom": "W71", "which": "2.7 Å from the defect's centre", "place": "in the electrode's outer plane at interface 1", "bonds_angstrom": {"O244": 2.178, "O80": 2.353, "W64": 2.588, "W58": 2.66, "W54": 2.762, "W75": 2.78, "W57": 3.045, "W68": 3.119, "W48": 3.145}, "bader_charge": 0.45, "W 4f shift, eV": {"r²SCAN": 0.28, "LAK": 0.26, "PBEsol": 0.27}, "parts_of_PBEsol's_shift_eV": {"initial_state": 0.53, "final_state": -0.26}, "W 4f₇/₂ binding energy from the Fermi level, eV": {"r²SCAN": 31.38, "LAK": 31.42, "PBEsol": 31.41}, "change_eV": {"r²SCAN": 0.39, "LAK": 0.39, "PBEsol": 0.36}, "parts_of_PBEsol's_change_eV": {"initial_state": 0.46, "final_state": -0.1}}, {"atom": "O244", "which": "2.8 Å from the defect's centre", "place": "1.2 Å outside the electrode's outer plane at interface 1", "bonds_angstrom": {"Hf84": 2.114, "W66": 2.123, "W67": 2.15, "W71": 2.178}, "bader_charge": -1.31, "O 1s shift, eV": {"r²SCAN": 0.78, "LAK": 0.75, "PBEsol": 0.86}, "parts_of_PBEsol's_shift_eV": {"initial_state": 1.51, "final_state": -0.65}, "O 1s binding energy from the Fermi level, eV": {"r²SCAN": 531.84, "LAK": 531.77, "PBEsol": 532.01}, "change_eV": {"r²SCAN": 0.86, "LAK": 0.89, "PBEsol": 0.8}, "parts_of_PBEsol's_change_eV": {"initial_state": 0.94, "final_state": -0.14}}], "near_atoms_angstrom": {"O78": [0.05, -0.63, 1.91], "W57": [-1.27, 0.93, -2.09], "W53": [1.18, -1.11, -2.06], "W71": [0.07, 2.66, 0.03], "W66": [2.67, 0.5, -0.03], "O244": [1.67, 1.85, 1.27], "W69": [-0.28, -2.83, 0.15], "W74": [-2.85, -0.77, -0.01], "W54": [1.41, 1.59, -2.14], "W56": [-1.47, -1.73, -2.15], "W65": [2.42, -2.1, 0.03], "Hf84": [1.41, 0.48, 2.86], "W75": [-2.61, 1.93, 0.06], "O249": [2.65, -0.69, 1.76], "O247": [-1.94, 1.8, 1.97], "O82": [-2.64, -0.82, 1.98], "Hf90": [-1.14, -1.49, 3.26]}, "PBEsol's initial-state changes of the near atoms' lines, with no hole, eV": {"O78 1s": -0.8, "W57 4f": 0.09, "W53 4f": 0.06, "W71 4f": 0.46, "W66 4f": 0.02, "O244 1s": 0.94, "W69 4f": 0.0, "W74 4f": 0.07, "W54 4f": -0.09, "W56 4f": -0.11, "W65 4f": 0.13, "Hf84 4f": 0.21, "W75 4f": 0.04, "O249 1s": 0.23, "O247 1s": 0.31, "O82 1s": 0.15, "Hf90 4f": 0.0}}], "agreement_of_the_functionals_on_the_changes": {"margin": 0.1, "all methods": {"on_each_atom's_sign": {"agree": 3, "disagree": 0}, "on_each_pair's_order": {"agree": 3, "disagree": 0}}, "LAK against r²SCAN": {"on_each_atom's_sign": {"agree": 3, "disagree": 0}, "on_each_pair's_order": {"agree": 3, "disagree": 0}, "mean_difference": 0.0467, "mean_absolute_difference_as_percent_of_the_mean_size": 7.6, "mean_absolute_difference_in_changes_between_atoms_as_percent_of_their_mean_size": 7.6}, "PBEsol against r²SCAN": {"on_each_atom's_sign": {"agree": 3, "disagree": 0}, "on_each_pair's_order": {"agree": 3, "disagree": 0}, "mean_difference": -0.0567, "mean_absolute_difference_as_percent_of_the_mean_size": 9.2, "mean_absolute_difference_in_changes_between_atoms_as_percent_of_their_mean_size": 3.4}}, "median minutes for one hole on 32 CPUs, with each functional starting from the last one's orbitals": {"PBEsol": 19.1, "r²SCAN": 9.9, "LAK": 18.8}, "run_times": ["single points of the ground state in VASP, in PBEsol, then r²SCAN, then LAK, 2 runs (254 to 255 atoms): 2,310 to 2,667 s each on 32 vCPUs (AMD EPYC).", "single points with a core hole in VASP, in PBEsol, then r²SCAN, then LAK, 10 runs (254 to 255 atoms): 1,901 to 5,542 s each on 32 vCPUs (AMD EPYC)."]}